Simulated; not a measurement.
{"formula": "BaCoRuGe2", "space_group": "I-4m2", "property": "magnetic ground state among collinear orders", "method": {"name": "r²SCAN", "program": "dft", "known_error": "On metals of V to Ni other than oxides and halides in our tests, it told rightly whether a magnet has a net moment or is an antiferromagnet in 82 of 96, made strong magnets' net moments 14% too large on average, and gave moments to 13 of 22 that have no magnetic order. Its competing phases and elements may have used any of our builds. Put on one zero, their energies agreed within 0.13 meV per atom in nine of ten, but about one magnetic run in fifty ended in another state."}, "notes": ["The moments are spins alone, and a site's is that within a sphere whose radius is about 0.4 of its atom's shortest bond.", "r²SCAN puts the magnetic metals Cr, Fe and Co too low in energy beside many of their compounds, so one that has been made can seem unstable, most of all where that element is among its competing phases.", "Plain r²SCAN's moments in the antiferromagnetic metals that we tested were about right where the measured ones are large, but 1 to 2 μB too high where those are about 2 μB or less. Plain r²SCAN also gives moments, small or large, to many metals that have no magnetic order."], "caution": "Some of these results are doubtful; see the notes after them.", "values": {"magnetic_order": "antiferromagnetic", "kind_of_order_is_decided_in_this_method": false, "net_moment_μB_per_formula_unit": 0.0, "site_moments_μB": {"Co": [0.5, -0.5]}, "list_of_orders": [{"order": "the ground state's order (spins opposed in half of the Co–Co pairs at 4.19 Å)", "energy_meV_per_magnetic_atom": -1.0}, {"order": "no moments", "energy_meV_per_magnetic_atom": 0}]}, "structure": {"cell": {"a": 4.185, "c": 11.68}, "sites": [["Ba", "2a", 0, 0, 0], ["Co", "2c", 0, 0.5, 0.25], ["Ru", "2d", 0, 0.5, 0.75], ["Ge", "4e", 0, 0, 0.346]], "relaxed_in": "r²SCAN", "starting_structure": "a calculated one from the Alexandria database"}, "ground_state": {"method": "r²SCAN", "program": "dft", "energy_above_hull_meV_per_atom": 53}, "notes_on_the_results": {"notes": ["By their coarse meshes of k-points, the list's energies can be several meV off.", "The magnetic order is undecided, since the lowest states are too close to rank with confidence. The values are for one of them. Spins are opposed in half of the Co–Co pairs at 4.19 Å and in all at 5.92 Å. The spins form alternating (101) layers, 3.9 Å apart. Only some starts reach its moments, and DFT often gives such a metal moments that the real one lacks, so this one's may not be real.", "This is the lowest state found from seven collinear starts. The list's distances and energies, per Co, are from rougher runs with fewer k-points, on the structure relaxed from parallel spins. With the full k-points, and relaxed only where that promised a gain, this state lies 1.4 meV per Co below the state without moments. Relaxing this order promised next to no gain, so its structure is the one to which the parallel start relaxed."]}}